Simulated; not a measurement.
{"formula": "ZnSO4·7H2O", "space_group": "P2_12_12_1", "property": "the elastic constants, and the bulk, shear and Young's moduli", "method": {"name": "small strains, starting from the crystal as relaxed in vdW-DF3-opt2", "program": "VASP 6.6.1", "run_in": "vdW-DF3-opt2", "as_run": ["VASP strained the relaxed crystal, in vdW-DF3-opt2."], "in_general": "The cell is strained slightly along each independent direction, its atoms are relaxed, and the elastic constants are read from the stresses, in the ground state's own method and magnetic order. The moduli are Hill's means for a dense polycrystal at 0 K. They say how a perfect crystal gives at first, and nothing of when it yields or breaks. Our DFT code, VASP or ABINIT gives the forces and stresses, and our own scripts fit the constants to them. Outside our DFT code they also relax the atoms, and they correct VASP's stress for its cutoff.", "caveats": ["The moduli of chains, molecules or separate atoms can depend strongly on how dispersion forces are treated. In our tests on seven such crystals, rVV10 multiplied r²SCAN's bulk modulus by 1.0 to 2.1, most in a noble gas and least in those with hydrogen bonds."]}, "notes": ["VASP strained the relaxed crystal, in vdW-DF3-opt2.", "The moduli of chains, molecules or separate atoms can depend strongly on how dispersion forces are treated. In our tests on seven such crystals, rVV10 multiplied r²SCAN's bulk modulus by 1.0 to 2.1, most in a noble gas and least in those with hydrogen bonds."], "values": {"bulk_modulus_in_GPa": 29, "shear_modulus_in_GPa": 12, "Young's_modulus_in_GPa": 31}, "structure": {"cell": {"a": 6.677, "b": 11.82, "c": 11.946}, "sites": [["Zn", "4a", 0.0395, 0.0835, 0.3958], ["H", "4a", -0.0154, 0.5157, 0.3656], ["H", "4a", 0.0133, 0.8972, 0.5263], ["H", "4a", 0.0251, 0.6377, 0.8858], ["H", "4a", 0.0504, 0.5666, 0.4825], ["H", "4a", 0.1018, 0.2684, 0.2764], ["H", "4a", 0.1349, 0.7665, 0.1981], ["H", "4a", 0.09, 0.9047, -0.0037], ["H", "4a", 0.2288, 0.5823, 0.9376], ["H", "4a", 0.1644, 0.7777, 0.9641], ["H", "4a", 0.1979, 0.8794, 0.4451], ["H", "4a", 0.1854, 0.4206, 0.7258], ["H", "4a", 0.1973, 0.9191, 0.7219], ["H", "4a", 0.2432, 0.5446, 0.6805], ["H", "4a", 0.2551, 0.9528, 0.2465], ["S", "4a", 0.0017, 0.2221, 0.8256], ["O", "4a", -0.0015, 0.2451, 0.3317], ["O", "4a", 0.017, 0.3488, 0.8261], ["O", "4a", 0.0643, 0.499, 0.4341], ["O", "4a", 0.0716, 0.1758, 0.9342], ["O", "4a", 0.066, 0.9185, 0.4519], ["O", "4a", 0.1099, 0.6319, 0.9537], ["O", "4a", 0.1316, 0.1766, 0.7318], ["O", "4a", 0.2089, 0.687, 0.6951], ["O", "4a", 0.1906, 0.0289, 0.2423], ["O", "4a", 0.1881, 0.8596, 0.9519], ["O", "4a", 0.2412, 0.538, 0.1668]], "relaxed_in": "vdW-DF3-opt2", "starting_structure": "a measured one from the Crystallography Open Database"}, "notes_on_the_results": {"notes": ["Elastic constants in GPa (atoms relaxed under strains of about 1%, x along a and y in the plane of a and b): C₁₁ = 41.6, C₁₂ = 23.7, C₁₃ = 23.4, C₂₂ = 45.6, C₂₃ = 22.1, C₃₃ = 37.0, C₄₄ = 12.5, C₅₅ = 11.3, C₆₆ = 19.5.", "A polycrystal, by Hill's mean: bulk modulus 29.0 GPa, shear modulus 11.8 GPa, Young's modulus 31.2 GPa, Poisson's ratio 0.32."]}, "run_times": {"this_calculation": ["The learned potential PET-OMat, finite-difference Hessian to precondition DFT's relaxation, 7 runs (108 atoms): 50 s to 2.4 min each on 4 vCPUs (AMD EPYC), summing to 13 min.", "VASP, vdW-DF3-opt2 relaxation in a fixed cell for the elastic constants, 7 runs (108 atoms, 24 k-points): from 23 min (2 steps) to 1.9 h (8 steps) on 32 vCPUs (AMD EPYC), summing to 8.6 h.", "Together these used 275 vCPU-hours."]}}